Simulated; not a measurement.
{"formula": "Mn2MoO6", "space_group": "P4_2/mnm", "property": "relaxed structure and formation energy", "method": {"name": "r²SCAN+U (U = 1.7 eV on Mn and 2.7 eV on Mo)", "program": "dft", "known_error": "On oxides and halides with a U in our tests, it missed measured formation enthalpies by 0.03 eV per atom and volumes by 1% on average. Its competing phases and elements may have used any of our builds. Put on one zero, their energies agreed within 0.13 meV per atom in nine of ten, but about one magnetic run in fifty ended in another state."}, "notes": ["A learned potential took the relaxation's first steps, and DFT finished it. No distortion of lower symmetry was looked for, except any that an order of spins or orbitals brings, so the crystal may be unstable against one.", "The hull is built from a list of measured and predicted phases of these elements, in the same method. Most of those were relaxed by a learned potential and then loosely by DFT, which in a few left the potential's cell as it was.", "The energies of the metals with a U, and of O₂, F₂ and Cl₂, each have a shift that is fitted to measured formation enthalpies.", "The states at the Fermi level are averaged over about 0.1 eV.", "A label such as O1 counts that element's sites, in the structure's order.", "The formation energy is relative to Mn's fitted energy, Mo's fitted energy and O₂'s fitted energy.", "Our list of phases has no other structure of this formula, so none was compared.", "r²SCAN+U can choose the wrong magnetic order, or give one to a crystal that really has none."], "caution": "Some of these results are doubtful; see the notes after them.", "structure": {"cell": {"a": 4.554, "c": 8.972}, "sites": [["Mn", "4e", 0, 0, 0.3333], ["Mo", "2a", 0, 0, 0], ["O", "4f", 0.3016, 0.3016, 0], ["O", "8j", 0.3063, 0.3063, 0.3309]], "relaxed_in": "r²SCAN+U (U = 1.7 eV on Mn and 2.7 eV on Mo)", "before_relaxation": {"source": "a calculated one from the Alexandria database", "space_group": "P4_2/mnm", "cell": {"a": 4.643, "c": 9.125}, "sites": [["Mn", "4e", 0, 0, 0.3335], ["Mo", "2a", 0, 0, 0], ["O", "4f", 0.3021, 0.3021, 0], ["O", "8j", 0.3074, 0.3074, 0.3322]]}}, "values": {"formation_energy_eV_per_atom": -1.949, "energy_above_hull_meV_per_atom": 41, "band_gap_eV": 0.0, "states_at_fermi_level_per_eV_per_atom": 0.18, "unenhanced_sommerfeld_coefficient_mJ_per_K2_per_mol_of_atoms": 0.42, "density_g_per_cm3": 5.39, "volume_Å3_per_atom": 10.34, "magnetic_order": "ferromagnetic", "kind_of_order_is_decided_in_this_method": true, "net_moment_μB_per_formula_unit": 8.0, "dimensions_of_bonding": 3, "is_polar": false, "nearest_neighbours_Å": {"Mn–O": 1.93, "Mo–O": 1.94}, "neighbours": {"Mn": "6 O (2 at 1.93 and 4 at 1.97 Å) [MnO₆ octahedron, angles 81 to 99°]", "Mo": "6 O (2 at 1.94 and 4 at 1.96 Å) [MoO₆ octahedron, angles 79 to 101°]", "O1": "1 Mo at 1.94 Å and 2 Mn at 1.97 Å", "O2": "2 Mn at 1.93 and 1.97 Å and 1 Mo at 1.96 Å"}, "shortest_distances_of_other_pairs_Å": {"Mn–Mo": 2.99, "Mn–Mn": 2.99}, "lowest_mixture_of_other_formulas": [{"formula": "MnMoO4", "space_group": "P2/c", "share_of_atoms": 0.667, "formation_energy_eV_per_atom": -2.067, "structure_is_from": "the Materials Project"}, {"formula": "MnO2", "space_group": "P4_2/mnm", "share_of_atoms": 0.333, "formation_energy_eV_per_atom": -1.836, "structure_is_from": "the Materials Project"}], "energy_above_that_mixture_meV_per_atom": 41}, "notes_on_the_results": {"notes": ["Through its 6 O, Mn shares edges with 1 Mn and 1 Mo, and corners with 4 Mn (Mn–O–Mn 131°) and 4 Mo. Through its 6 O, Mo shares edges with 2 Mn, and corners with 8 Mn.", "The MnMoO₄ in the mixture lies 17 meV per atom below a measured form, which is in space group C2/m (COD 1527061).", "Occupations of the d shells' natural orbitals, out of 1 for each spin, with U = 1.7 eV on Mn and 2.7 eV on Mo: Mn, majority 0.99 × 3, 0.73, 0.60 and minority 0.24, 0.21, 0.08 × 2, 0.06; Mo, majority 0.86, 0.45, 0.41, 0.39 × 2 and minority 0.37 × 2, 0.27, 0.26, 0.16.", "The electrons with a U may settle in several states, and this is the lowest that a search found in this cell.", "It has no gap, as the valence and conduction bands overlap, by at least 0.45 eV.", "The crystal comes out as a metal with its U, which suits insulators: a U favours moments, and an order of charges or orbitals that would open a gap can be missed."]}, "run_times": {"relaxation_and_ground_state": ["The learned potential PET-OMat, first guess at the structure, which DFT may not use (18 atoms): 8 s on 4 vCPUs (Intel Xeon).", "r²SCAN+U single point, 12 runs (18 atoms, spin-polarised): from 8 s (36 k-points, light settings) to 42 s (100 k-points, light settings) on 4 vCPUs (Intel Xeon), summing to 4.5 min.", "r²SCAN+U single point, 22 runs (spin-polarised): from 13 s (36 atoms, 75 k-points, light settings) to 46 s (36 atoms, 108 k-points) on 16 vCPUs, summing to 7.6 min.", "r²SCAN+U search for the lowest filling of the orbitals, 3 runs (spin-polarised, light settings): from 14 s (18 atoms, 18 k-points) to 3.7 min (36 atoms, 12 k-points) on 4 vCPUs (Intel Xeon), summing to 4.4 min.", "r²SCAN+U relaxation, 8 runs (spin-polarised): from 18 s (18 atoms, 192 k-points, 7 steps) to 3.0 min (36 atoms, 108 k-points, 17 steps) on 16 vCPUs (AMD EPYC), summing to 16 min.", "r²SCAN+U single point with band energies, 5 runs (18 atoms, 486 k-points, spin-polarised): from 16 s (bands at 24 k-points) to 52 s (bands at 366 k-points) on 16 vCPUs (AMD EPYC), summing to 2.1 min.", "Together these used 7.4 vCPU-hours."]}}